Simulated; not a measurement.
{"formula": "Mg2TeSe", "space_group": "Cm", "property": "dielectric response", "method": {"name": "r²SCAN perturbation theory for the field, and r²SCAN+rVV10 finite displacements for the vibrations, at 0 K", "program": "dft", "known_error": "In our tests against measurements, in r²SCAN, electronic permittivities of main-group and closed-shell compounds were typically 4% too high (65 crystals), and static ones under 20 were 4% off (85, mostly measured at room temperature)."}, "notes": ["The indices and the reflectance, at normal incidence, hold well below the gap and above the vibrations, and the polarisability is by Clausius and Mossotti's relation. A single permittivity is a mean over directions, and the single index and the reflectance follow from the mean electronic permittivity. The principal indices are listed lowest first, and the birefringence is their spread.", "Tensors have x along a and y in the plane of a and b, and a Born tensor is that of the atom at its site's listed position, with a row for each direction of the field. An element's sites are numbered in the structure's order.", "The listed frequencies are harmonic, at Γ and transverse, with each degenerate set given once. Stability away from Γ wasn't calculated.", "The static permittivity is for a cell that keeps its shape, so it leaves out any part from a piezoelectric strain.", "The values leave out spin–orbit coupling.", "The remaining notes are on the crystal's structure and ground state.", "The gap in r²SCAN+rVV10 is typically 20 to 30% too narrow, by our tests.", "With spin–orbit coupling a gap in r²SCAN+rVV10 is usually too narrow, so it needn't be nearer the real one than the gap without."], "structure": {"cell": {"a": 14.476, "b": 4.377, "c": 7.567, "beta": 100.3}, "sites": [["Mg", "2a", 0, 0, 0], ["Mg", "2a", 0.2345, 0, 0.7426], ["Mg", "2a", 0.4795, 0, 0.4596], ["Mg", "2a", 0.7451, 0, 0.2121], ["Te", "2a", 0.4294, 0, 0.7971], ["Te", "2a", 0.6741, 0, 0.5307], ["Se", "2a", 0.1814, 0, 0.0488], ["Se", "2a", 0.9257, 0, 0.2862]], "relaxed_in": "r²SCAN+rVV10", "starting_structure": "a calculated one from the Alexandria database"}, "values": {"static_permittivity": 7.05, "electronic_permittivity": 4.67, "ionic_permittivity": 2.38, "refractive_index": 2.16, "principal_refractive_indices": [2.16, 2.161, 2.163], "birefringence": 0.003, "reflectance_below_the_gap": 0.135, "electronic_polarisability_Å3_per_formula_unit": 15.5, "static_permittivity_tensor": [[7.03, 0, 0.01], [0, 7.03, 0], [0.01, 0, 7.08]], "electronic_permittivity_tensor": [[4.68, 0, 0.01], [0, 4.67, 0], [0.01, 0, 4.67]], "born_charges_e": [{"site": "Mg1", "mean": 1.9, "tensor": [[1.89, 0, 0.05], [0, 1.9, 0], [-0.01, 0, 1.92]]}, {"site": "Mg2", "mean": 1.86, "tensor": [[1.88, 0, 0.03], [0, 1.85, 0], [0.04, 0, 1.87]]}, {"site": "Mg3", "mean": 1.92, "tensor": [[1.92, 0, -0.04], [0, 1.92, 0], [0, 0, 1.93]]}, {"site": "Mg4", "mean": 1.95, "tensor": [[1.95, 0, -0.05], [0, 1.95, 0], [-0.05, 0, 1.96]]}, {"site": "Te1", "mean": -1.8, "tensor": [[-1.79, 0, -0.03], [0, -1.77, 0], [-0.08, 0, -1.84]]}, {"site": "Te2", "mean": -1.8, "tensor": [[-1.8, 0, -0.04], [0, -1.77, 0], [0.02, 0, -1.83]]}, {"site": "Se1", "mean": -2.02, "tensor": [[-2.02, 0, 0.06], [0, -2.03, 0], [-0.01, 0, -2.0]]}, {"site": "Se2", "mean": -2.02, "tensor": [[-2.03, 0, 0.02], [0, -2.03, 0], [0.09, 0, -1.99]]}], "infrared_active_frequencies_cm-1": [44, 46, 63, 68, 81, 86, 131, 136, 151, 241, 245, 246, 247, 253, 257, 260, 262, 270, 283, 289, 302], "permittivity_that_each_adds": [0.0, 0.0, 0.0, 0.0, 0.0, 0.0, 0.0, 0.0, 0.0, 0.17, 0.33, 0.07, 0.09, 0.29, 0.01, 0.62, 0.35, 0.37, 0.02, 0.05, 0.01], "other_optical_frequencies_cm-1": [], "highest_polar_longitudinal_frequency_cm-1": 322}, "ground_state": {"method": "r²SCAN+rVV10", "program": "dft", "energy_above_hull_meV_per_atom": 26, "magnetic_order": "none"}, "notes_on_the_results": {"notes": ["Of the 2.38 that the ions add to the mean permittivity, 0.62 comes from the vibration at 260 cm⁻¹ (kinetic energy 76% Mg and 23% Se), 0.37 from that at 270 cm⁻¹ (77% Mg and 22% Se) and 0.35 from that at 262 cm⁻¹ (81% Mg and 16% Se). The lowest vibration that adds 0.1 or more is at 241 cm⁻¹ (84% Mg and 14% Te), and adds 0.17. The polar vibrations' mean frequency, weighted by what each adds and taken over inverse squares, is 257 cm⁻¹.", "The lowest optical vibration's kinetic energy is 75% Te and 16% Mg, and the highest one's 96% Mg."]}, "run_times": {"this_property": ["r²SCAN+rVV10 finite-difference Γ-point phonons with their ground state (8 atoms, 72 k-points): 94 s on 16 vCPUs (AMD EPYC).", "r²SCAN DFPT permittivity and Born charges with their ground state (8 atoms, 72 k-points, further k-points of its own for the field's response): 25 s on 16 vCPUs (AMD EPYC).", "Together these used 32 vCPU-minutes."]}}